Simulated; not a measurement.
{"step": "CCCCC* → CCCC* + C*", "face": "CoSi(100)", "about": "Part of a survey of atoms and small clusters of C, B, Si and P, some with N or O, which a precursor or co-reactant might leave in the thermal atomic layer deposition of CoSi on itself. The slab was cut from the crystal at rev-vdW-DF2's lattice (a = 4.419 Å), and is 7.5 Å thick, with its lowest 50% of atoms held and Co and Si outermost. In rev-vdW-DF2 it had the lowest surface energy, by only 1 to 3%, of 29 endings of 6 low-index faces that aren't polar, each in its smallest cell, at chemical potentials midway between those of the film's equilibria with its two neighbouring solids. In rev-vdW-DF2's tests of this slab with Cl, CO and an adatom, a finer k-mesh than the energies' moved an energy of adsorption by up to 0.008 eV (0.5%), a wider cell (where the site was the same) by 0.005 eV (0.3%), and more held layers by 0.01 eV (0.7%), where the percentages are of those energies' mean size. The clean slab has no moment in rev-vdW-DF2, but r²SCAN+rVV10 has a magnetic state that is 20 meV an atom lower, which isn't used.", "method": "Plane-wave PAW DFT in our DFT code. rev-vdW-DF2 made the structures and vibrations, from starts that learned potentials proposed, and r²SCAN+rVV10, optB88-vdW and RPBE are single points on those structures. optB88-vdW is close kin to rev-vdW-DF2, so their agreement shows little, and RPBE has no dispersion, so it binds large fragments too weakly. A star marks what is adsorbed. Each fragment is alone in its cell on a clean face, where a film that grows is crowded and rough. Energies are electronic, with no zero-point energy unless they say so. The slab is Co48Si48, with its lowest 48 atoms held, in a cell of 1.17 nm² by 22.5 Å, with a dipole correction. Its k-mesh is 2×2 shifted for structures and 3×3 for energies, which are extrapolated from a Gaussian smearing of 0.2 eV. Each energy had a search for lower electronic states. rev-vdW-DF2's also tested for a magnet, and the other methods have spin only where it found one. Wavenumbers are with the slab held still, so by the reduced mass the stretch of a bond to one of its atoms is too low, by up to about half where that atom is much the lighter. Reactants and products are each at their lowest found, and apart, from runs that aren't among those timed here. Atoms count as bonded within 1.22 times the sum of their covalent radii plus 0.1 Å, and hollows of different stacking aren't told apart.", "search": "The learned potential PET-MAD began 18 scans and 40 guesses with the bonds half made, and refined the lowest, which it also tried at 24 other places. Another learned potential climbed from 32 copies of the lowest tops. DFT tried 3 of the lowest paths, and a lower one may exist. Moves between sites and conformers are taken to be faster than the step. One calculator jumped between all these structures, which is the likely cause of any warning on its trajectory's energy.", "known_errors": ["Against 15 barriers of small molecules on Ru, Rh, Ir and NiAl, derived from measurements (three are those of functionals that match molecular beams, one of them RPBE), the mean absolute error was 0.41 eV (46% of the mean size) in rev-vdW-DF2, 0.50 (55%) in r²SCAN+rVV10, 0.35 (39%) in optB88-vdW and 0.16 (18%) in RPBE. On average rev-vdW-DF2 put the 7 from the gas 0.56 eV (77%) too low, the 5 splittings on the surface 0.29 eV (31%) too low and the 3 recombinations 0.28 eV (22%) too high. In rev-vdW-DF2, 29 differences between them of over 0.2 eV (0.87 on average) were 58% off, and 86% had the right sign. So rev-vdW-DF2 missed our pass mark (0.2 eV and 25%, with differences under 50% off and 85% right in sign). RPBE met it. Trends between faces are barely tested. No measured case had a halogen, a precursor or a large ligand, or was on Mo or a silicide.", "No measured case had B, Si, P, a bare cluster or a C–C scission, and the error in an energy of formation grows with each atom.", "A random 162 steps were searched again on PET-MAD alone, about three times as hard and from another seed. In rev-vdW-DF2 its top was over 0.1 eV lower (about 14% of a typical barrier) in 24, and that much higher in 11. Only 10 of the lower ones were converged saddles that lead to the products, and those were at most 0.5 eV lower.", "As a test of the program alone, VASP made r²SCAN+rVV10 single points on the same structures for 1099 steps of smaller fragments without spin. Its barriers differed from our DFT code's by a mean 0.004 eV (0.6% of their mean size), and by at most 0.03."], "outcome": "The top is a saddle that was converged on DFT's forces, with a negative curvature along its mode. DFT relaxations from its two sides gave the structures before and after it. Those could stop at 0.05 eV/Å, so either may be a shelf and no true minimum.", "top_above_the_reactants_eV": {"rev-vdW-DF2": 1.48, "r²SCAN+rVV10": 1.38, "optB88-vdW": 1.54, "RPBE": 1.59, "range": "0.21 eV, 14% of their mean size (0.16 eV without RPBE)"}, "reaction_energy_eV": {"rev-vdW-DF2": 0.81, "r²SCAN+rVV10": 0.9, "optB88-vdW": 0.61, "RPBE": 0.8, "range": "0.29 eV, 37% of their mean size (0.29 eV without RPBE)", "signs": "agree"}, "rates": {"about": "By transition-state theory, at kT/h over the highest in free energy of the top and the two sides, with no tunnelling, diffusion or count of equivalent paths. Where two fragments meet, a constant is per site, and is to be multiplied by both coverages. The adsorbate's atoms vibrate harmonically on a rigid slab, with imaginary modes and those under 50 cm⁻¹ raised to that, which understates the entropy of what is loosely bound.", "°C": [200, 300, 400], "forward": {"rev-vdW-DF2_zero_point_change_to_the_top_eV": -0.06, "rev-vdW-DF2_prefactor_over_the_top_at_300_°C_per_s": "5.9e+12", "log10_rate_constant_per_s": {"rev-vdW-DF2": [-2.3, 0.3, 2.2], "r²SCAN+rVV10": [-1.3, 1.2, 3.0], "optB88-vdW": [-3.0, -0.2, 1.7], "RPBE": [-3.5, -0.6, 1.4], "range": [2.2, 1.8, 1.6], "range_without_RPBE": [1.7, 1.4, 1.3]}}, "backward": {"rev-vdW-DF2_zero_point_change_to_the_top_eV": -0.03, "rev-vdW-DF2_prefactor_over_the_top_at_300_°C_per_s": "1.5e+12", "log10_rate_constant_per_s": {"rev-vdW-DF2": [5.4, 6.5, 7.4], "r²SCAN+rVV10": [7.4, 8.2, 8.8], "optB88-vdW": [2.5, 4.2, 5.4], "RPBE": [4.2, 5.6, 6.5], "range": [4.9, 4.0, 3.4], "range_without_RPBE": [4.9, 4.0, 3.4]}}}, "in_rev-vdW-DF2": {"apart": {"CCCCC*": "C to 2 Co and 1 Si; C to 1 Co and 1 Si (×4)", "C*": "C to 3 Co and 2 Si", "CCCC*": "C to 1 Co and 1 Si (×2); C to 1 Co"}, "along_the_path": {"before": {"eV_against_the_top_on_the_structures_mesh": -1.24, "parting_C1–C2_Å": 1.46, "bonded": "C to 2 Co and 2 Si; C to 2 Co; C to 2 Co and 1 Si; C to 1 Co and 1 Si; C to 1 Co and 2 Si"}, "top": {"eV_against_the_top_on_the_structures_mesh": 0.0, "parting_C1–C2_Å": 2.45, "bonded": "C to 2 Co and 2 Si; C to 2 Co and 1 Si (×2); C to 1 Co and 1 Si; C to 1 Co and 2 Si"}, "after": {"eV_against_the_top_on_the_structures_mesh": 0.0, "parting_C1–C2_Å": 2.58, "bonded": "C to 2 Co and 2 Si; C to 2 Co and 1 Si (×2); C to 1 Co and 1 Si; C to 1 Co and 2 Si"}}, "at_the_top": {"bonds_to_the_slab_Å": {"C1–Si(s)": [1.78, 1.81], "C1–Co(s)": [1.94, 2.16], "C2–Co(s)": [1.83, 2.22], "C2–Si(s)": [2.09], "C3–Co(s)": [2.0, 2.18], "C3–Si(s)": [2.12], "C4–Co(s)": [2.0], "C4–Si(s)": [2.16], "C5–Co(s)": [1.89], "C5–Si(s)": [1.98, 2.18]}, "own_bonds_Å": {"C2–C3": 1.38, "C3–C4": 1.42, "C4–C5": 1.36}, "bader_charge_e": -4.07, "bader_charges_e": {"C1": -1.8, "C2": -0.52, "C3": -0.53, "C4": -0.36, "C5": -0.86}, "work_function_eV": {"clean": 4.79, "with_it": 5.02}, "d_band_centre_of_the_bonded_atoms_when_clean_eV": -1.11, "largest_move_of_a_slab_atom_Å": 0.48, "wavenumbers_cm-1": "71 282 304 332 349 385 422 446 470 513 585 870 878 1316 1413", "structure_Å": "C1 0.00 0.00 0.41; C2 -1.92 -1.35 1.11; C3 -2.76 -0.26 1.10; C4 -2.81 1.15 1.18; C5 -1.94 2.19 1.20; Co(s) -1.73 -0.31 -0.83; Si(s) 0.33 -1.36 -0.75; Si(s) -0.25 1.76 0.29; Co(s) 1.85 0.36 -0.03; Si(s) -3.58 -1.84 -0.05; Co(s) -1.40 -2.73 0.02; Co(s) -4.29 0.46 0.04; Si(s) -2.94 2.13 -0.74; Co(s) -1.46 3.65 0.10"}}, "doubts": ["Some of these results are doubtful; see the notes after them."], "notes_on_the_results": {"doubts": ["C* moves an atom of the slab by 0.83 Å, so it doesn't simply lie on the face as that was cut.", "On a rigid slab the saddle has no imaginary mode, so its lowest one is left out of the rates."]}, "run_times": ["a search for a fragment's poses with the learned potential PET-MAD (101 atoms): 619 s on 16 vCPUs (Intel Xeon).", "a search for a step's saddles with the learned potential PET-MAD (101 atoms): 456 s on 16 vCPUs (AMD EPYC).", "rev-vdW-DF2 search for a saddle and its ends in our DFT code, with the learned potential PET-MAD choosing the steps, 2 runs (101 atoms): 454 to 529 s each on 16 vCPUs (AMD EPYC, Intel Xeon).", "rev-vdW-DF2 relaxation of a slab in our DFT code (96 atoms): 26 s on 16 vCPUs (AMD EPYC).", "rev-vdW-DF2 single point on a slab in our DFT code, with a search for lower electronic states, 3 runs (96 to 101 atoms): 20 to 1,396 s each on 16 vCPUs (AMD EPYC, Intel Xeon).", "r²SCAN+rVV10 single point on a slab in our DFT code, with a search for lower electronic states, 2 runs (96 to 101 atoms): 140 to 307 s each on 16 vCPUs (AMD EPYC, Intel Xeon).", "optB88-vdW single point on a slab in our DFT code, with a search for lower electronic states, 2 runs (96 to 101 atoms): 38 to 56 s each on 16 vCPUs (AMD EPYC).", "RPBE single point on a slab in our DFT code, with a search for lower electronic states, 2 runs (96 to 101 atoms): 33 to 62 s each on 16 vCPUs (AMD EPYC).", "searches for saddles and their ends with a learned potential, and not DFT (101 atoms): 20 s on one shared H100.", "rev-vdW-DF2 force constants of an adsorbate by finite differences in our DFT code (101 atoms): 936 s on 16 vCPUs (AMD EPYC)."]}